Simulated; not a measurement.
{"formula": "BaCa4Au4", "space_group": "P4_2/n", "property": "orbital make-up of the electronic states", "method": {"name": "r²SCAN, with Löwdin's projections of the states", "program": "our DFT code", "known_error": "In our tests on 61 crystals, our DFT code and VASP agreed within 0.05 eV on a centre and 1 point on a share nine times in ten, but another choice of orbitals often changes a share by 10 to 60% of itself, and typically moves a centre by 0.1 eV, or by 0.3 for an early metal's d and 0.7 for a metal's p."}, "notes": ["Our DFT code projects the states on free atoms' orbitals, made orthogonal by Löwdin's method, and our own script averages over energy, so counts and shares are approximate.", "A shell's centre is the mean energy of the middle 80% of its filled states, over all its element's atoms, and its marks are the means around their 10% and 90% points. Its count includes its share of the bonds, so a formally empty shell has one too.", "Energies are from the Fermi level, and states are counted down to −12 eV, or −17 for Ba 5p. A shell may have gaps between its marks, so its centre is a mean and needn't be a level. Weight in a distant band can pull a mark far out, and the centre too.", "Densities of states are of both spins, and are converged to about 5%, except beside narrow peaks and in dips. Those at the Fermi level are averaged over about 0.1 eV, so beside a steep edge they take in its tail.", "The empty d shells of Ba and Ca are projected on for the shares, and not for the counts.", "The d shells of Ba and Ca are wide enough to take in part of the neighbours' states, so their weight at the Fermi level can be too high.", "These states are calculated without spin–orbit coupling, which would split Au 5d and Ba 5p."], "caution": "Some of these results are doubtful; see the notes after them.", "structure": {"origin_choice": 2, "cell": {"a": 9.794, "c": 5.927}, "sites": [["Ba", "2a", 0.25, 0.25, 0.25], ["Ca", "8g", 0.094, 0.6457, 0.1555], ["Au", "8g", 0.0497, 0.6028, 0.6528]], "relaxed_in": "r²SCAN", "starting_structure": "a calculated one from the Alexandria database"}, "values": {"filled_shells": {"Ba 5p": {"electrons_per_atom": 6.0, "centre_eV": -14.47, "lower_mark_eV": -14.5, "upper_mark_eV": -14.4}, "Au 5d": {"electrons_per_atom": 9.9, "centre_eV": -4.77, "lower_mark_eV": -5.4, "upper_mark_eV": -4.2}}, "states_at_the_fermi_level_per_eV_per_atom": 0.73, "mean_states_per_eV_per_atom_in_ranges_from_the_fermi_level": {"−1.5 to 0 eV": 0.43, "−0.3 to 0 eV": 0.54, "0 to 0.3 eV": 0.7, "0 to 1.5 eV": 0.78}, "shares_at_the_fermi_level_percent": {"Ca 3d": 31, "Ba 5d": 18, "Au 5d": 2, "the rest": 48}, "states_at_the_fermi_level_per_eV_per_atom_of_its_element": {"Ba 5d": 1.22, "Ca 3d": 0.51, "Au 5d": 0.04}}, "ground_state": {"method": "r²SCAN", "program": "our DFT code", "energy_above_hull_meV_per_atom": 96, "magnetic_order": "none"}, "notes_on_the_results": {"notes": ["Within 1.5 eV of the Fermi level the density of states, per eV and atom and averaged over about 0.1 eV, is highest (1.30) at +0.90 eV. It stays above half of that from +0.68 to +1.13 eV. Within 1.5 eV of the Fermi level it is lowest (0.19) at the lower end of that range.", "The rest of the states lies in shells that aren't named, such as most elements' outer s, or in no orbital, as between the atoms. At the Fermi level it is so large that the named shells are a poor description. Most metals' empty p shells aren't projected on, so their neighbours' counts and shares take in part of that weight."]}, "run_times": {"this_property": ["Our DFT code, r²SCAN single point with density of states, 2 runs (18 atoms, 96 k-points, 539-point k-mesh for the density of states): 81 to 83 s each on 16 vCPUs (Intel Xeon).", "Of these, the runs added for the analysis of the shells (methods run: r²SCAN) used 22 vCPU-minutes.", "Of these, the runs added for the analysis of the Fermi level (methods run: r²SCAN) used 22 vCPU-minutes.", "A calculation may also rest on runs that weren't added for it."]}}